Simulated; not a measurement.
{"material": "amorphous SiO₂/largely crystalline HfO₂ with an oxide layer of 75% Al and 25% Ag", "family": "dipole layers between amorphous silica and largely crystalline hafnia", "design": {"dopant": "Al", "codopant": "Ag", "share": 25}, "added_cations_1e14_per_cm2": {"Ag": 1.81, "Al": 5.44}, "method": "Learned potentials made this structure. NEP89 quenched the two films, and PET-MAD relaxed them, and then, with every mass set to 25 u, melted the middle of the stack at 5000 K, held it at 3200 K for 4.5 ps, cooled it to 1400 K in 9 ps and then to 100 K, and relaxed it. r²SCAN at 500 eV (PAW, Γ point, dipole correction) then relaxed it for up to 12 steps, towards 0.12 eV/Å. Atoms tagged 0 stayed where the potentials put them, and those tagged 2 moved as one body. The undoped stacks' and crystalline oxides' values were calculated beforehand in the DFT code, with the same PAW files. A threshold shift is the vacuum step of a blank, which is the same stack with a layer of HfO₂, less this stack's.", "check_against_measurements": "This method missed its check: for six elements, differences between mean shifts were 0.32 V off, where 0.25 was allowed and predicting no change gives 0.44. That supports a large change's direction, and not its size. The other quantities are unchecked. No measured shift was compared for Ag. Measured with Al alone, in other stacks: +40 mV for each 10¹⁴/cm² (Suarez-Segovia et al., IEEE Electron Device Letters), and +0.12 V for 0.56 nm of its oxide (Zheng et al., IEEE Transactions on Electron Devices, 2022).", "limits": "There is no silicon channel, gate metal or fixed charge, and the layer was put at the interface by hand. The potentials have no explicit long-range electrostatics. PET-MAD's energies favour large dipoles more than r²SCAN's do, so it probably exaggerates differences between layers. The slab's free faces can set its gap. The melt's height is fixed by an assumed volume for each oxide, which the added thickness mostly repeats.", "note": "This is one small glass. Its step scatters from glass to glass by 0.6 to 1.2 V, depending on the layer, so only the mean of many is a prediction. A state's shares are as the DFT code divides it among the atoms, and another division would give other shares.", "zero_of_the_shifts": "The blank only adds HfO₂ to HfO₂, which should shift nothing, yet its vacuum step lies 0.26 ± 0.05 V from that of the stack with no layer, for an unknown cause. So the zero of these shifts is unsure by about that much, and those from the blank were mostly more negative than the measured ones.", "threshold_shift_of_all_cells_V": {"mean": -0.353, "standard_error": 0.078, "cells": 125, "mean_from_the_stack_with_no_layer": -0.095}, "r2SCAN": {"vacuum_step_hafnia_less_silica_eV": -0.524, "slab_gap_eV": 3.262, "highest_filled_state_shares": {"O": 0.89, "Si": 0.0, "Hf": 0.02, "Al": 0.01, "Ag": 0.07}, "lowest_empty_state_shares": {"O": 0.55, "Si": 0.12, "Hf": 0.01, "Al": 0.01, "Ag": 0.32}, "threshold_shift_V": -1.475, "largest_force_left_eV_per_angstrom": 0.122, "dopants": {"Ag": {"effective_coordination_number": 4.65, "oxygen_bond_angstrom": 2.446, "share_of_its_oxygens_on_Si": 0.83, "share_of_its_oxygens_on_Hf": 0.17}, "Al": {"effective_coordination_number": 4.02, "oxygen_bond_angstrom": 1.792, "share_of_its_oxygens_on_Si": 0.25, "share_of_its_oxygens_on_Hf": 0.8}}, "Si_O_Si_bridges": 45, "oxygens_on_one_Si": 6, "O_O_bonds": 0}, "HSE06_on_that_structure": {"vacuum_step_hafnia_less_silica_eV": -0.625, "slab_gap_eV": 4.375}, "structure_from_the_learned_potentials": {"cell_angstrom": [10.5, 10.5, 29.0], "elements": "O O O O Si O O Si O O O Si O O Si O O Si O O O O O O O O O O Si O Si O Si O O Si O Si O O O O Si O Si O O Si O O Si Si Si O O Si O O O O O Si Si O Si Si O Si Si Si O O O O O O O O O O O Hf Hf O Hf Hf O O O O O O O O O O O O O Hf O Hf O Hf O O O Hf O O O O Hf O O O O O Hf O Hf O Hf Hf Hf Hf Hf Hf Hf Hf O O O Hf Hf O O Hf O O O Hf O Hf Al O Al O O O O O Al Ag Ag O Al O O Al O Al", "tags": "101111010100111100110011010010011000100010010101010101110000000101001001112111112221212111222121222222121211122211112212112111112122122222221112111111111111111111", "positions_angstrom": [[1.174, 2.092, 9.959], [8.316, 8.392, 5.67], [5.181, 4.377, 11.803], [0.848, 10.159, 12.801], [1.463, 2.932, 11.336], [8.669, 6.811, 14.231], [6.318, 6.711, 5.491], [4.37, 3.564, 10.64], [1.421, 1.264, 5.745], [4.208, 4.768, 9.539], [6.534, 1.057, 6.17], [5.37, 5.598, 6.183], [4.387, 9.657, 10.552], [3.035, 3.148, 11.419], [8.505, 8.356, 11.559], [0.882, 4.485, 11.4], [9.181, 1.003, 5.811], [1.27, 0.757, 9.042], [7.762, 9.31, 12.604], [8.874, 4.781, 12.734], [0.269, 9.429, 5.946], [5.67, 9.144, 5.978], [7.793, 6.932, 11.756], [3.397, 7.404, 9.457], [2.613, 5.385, 7.786], [6.33, 5.787, 13.524], [7.86, 4.992, 8.347], [8.038, 2.604, 7.528], [4.89, 5.706, 12.745], [3.978, 0.631, 5.946], [2.709, 4.539, 6.402], [9.637, 6.023, 10.375], [3.792, 8.167, 10.915], [3.137, 3.019, 6.699], [5.168, 0.045, 8.243], [8.206, 8.943, 8.57], [1.114, 9.962, 10.019], [0.126, 0.5, 6.328], [1.202, 4.577, 5.809], [2.591, 0.856, 8.115], [4.827, 2.09, 9.99], [9.595, 8.329, 7.991], [6.825, 8.054, 6.252], [4.644, 7.078, 11.776], [2.78, 1.459, 6.614], [6.568, 0.501, 10.903], [8.992, 4.563, 6.008], [7.847, 6.03, 13.089], [10.44, 6.802, 6.017], [8.723, 1.166, 12.538], [10.389, 5.257, 6.49], [0.984, 9.256, 11.519], [3.793, 6.082, 8.626], [10.141, 8.314, 11.541], [9.185, 3.698, 10.244], [7.306, 0.399, 12.422], [3.939, 5.173, 5.514], [8.042, 10.459, 8.004], [7.034, 8.044, 7.881], [0.086, 0.824, 7.941], [4.993, 6.322, 7.583], [9.786, 8.22, 6.376], [7.77, 4.099, 6.997], [8.103, 8.9, 10.113], [9.235, 4.966, 9.216], [5.256, 0.467, 9.913], [6.305, 4.276, 6.339], [5.329, 0.082, 6.62], [9.793, 4.679, 11.427], [7.97, 1.132, 6.892], [10.423, 5.112, 8.125], [2.324, 8.329, 11.609], [3.664, 5.835, 16.971], [4.825, 3.855, 19.725], [5.802, 7.126, 23.455], [0.31, 1.271, 14.934], [9.933, 0.141, 19.88], [3.993, 0.362, 15.774], [10.087, 5.542, 17.809], [7.355, 8.406, 18.882], [8.565, 1.874, 21.693], [1.845, 8.871, 23.081], [4.431, 0.123, 21.982], [1.931, 10.467, 19.234], [9.678, 3.624, 21.982], [8.428, 6.821, 18.42], [5.843, 5.369, 21.499], [1.503, 1.428, 17.16], [7.116, 5.415, 18.744], [4.725, 6.877, 19.592], [8.244, 7.12, 23.507], [2.992, 0.122, 23.506], [3.316, 5.373, 21.694], [9.633, 1.992, 17.73], [0.551, 7.124, 23.453], [10.249, 3.566, 19.884], [5.802, 3.622, 23.457], [0.594, 8.87, 21.496], [2.992, 3.622, 23.509], [1.844, 5.372, 23.081], [8.243, 0.122, 23.505], [7.097, 8.871, 23.082], [8.746, 7.337, 16.584], [1.845, 1.87, 23.081], [1.853, 7.164, 19.041], [0.593, 5.373, 21.495], [4.724, 0.123, 19.993], [0.653, 8.964, 19.33], [5.695, 3.025, 17.278], [3.315, 1.873, 21.693], [8.567, 8.871, 21.692], [8.564, 5.373, 21.691], [9.847, 5.542, 15.787], [7.442, 2.446, 19.154], [3.668, 1.966, 18.439], [3.902, 8.708, 17.927], [8.243, 3.624, 23.509], [5.843, 1.864, 21.499], [0.744, 5.305, 19.372], [0.592, 1.863, 21.497], [3.787, 3.765, 17.561], [9.303, 9.558, 14.966], [7.095, 1.87, 23.083], [5.558, 9.021, 19.136], [3.291, 0.239, 17.6], [7.779, 2.934, 17.238], [0.479, 1.723, 19.198], [5.996, 0.222, 15.564], [4.43, 3.623, 21.985], [5.621, 1.883, 19.251], [2.992, 7.122, 23.507], [5.843, 8.87, 21.499], [0.011, 9.386, 17.527], [9.681, 0.123, 21.98], [7.095, 5.372, 23.083], [3.315, 8.872, 21.692], [0.552, 3.624, 23.451], [4.43, 7.124, 21.982], [5.802, 0.123, 23.455], [0.551, 0.122, 23.453], [6.572, 8.896, 15.469], [9.773, 0.366, 16.401], [9.856, 7.161, 19.857], [9.681, 7.123, 21.98], [5.745, 5.359, 19.729], [2.804, 3.629, 15.79], [10.326, 1.038, 13.237], [2.192, 4.203, 18.716], [7.784, 1.171, 16.17], [3.739, 5.611, 13.848], [0.226, 3.868, 15.468], [6.279, 0.72, 13.619], [3.413, 7.049, 18.252], [0.948, 7.188, 9.395], [0.825, 8.404, 14.665], [5.692, 0.174, 17.824], [8.165, 8.263, 15.215], [8.172, 4.498, 16.158], [1.285, 6.355, 15.332], [2.786, 5.458, 15.312], [0.795, 2.303, 12.599], [1.287, 2.567, 15.754]]}, "structure_after_r2SCAN": {"cell_angstrom": [10.5, 10.5, 29.0], "elements": "O O O O Si O O Si O O O Si O O Si O O Si O O O O O O O O O O Si O Si O Si O O Si O Si O O O O Si O Si O O Si O O Si Si Si O O Si O O O O O Si Si O Si Si O Si Si Si O O O O O O O O O O O Hf Hf O Hf Hf O O O O O O O O O O O O O Hf O Hf O Hf O O O Hf O O O O Hf O O O O O Hf O Hf O Hf Hf Hf Hf Hf Hf Hf Hf O O O Hf Hf O O Hf O O O Hf O Hf Al O Al O O O O O Al Ag Ag O Al O O Al O Al", "tags": "101111010100111100110011010010011000100010010101010101110000000101001001112111112221212111222121222222121211122211112212112111112122122222221112111111111111111111", "positions_angstrom": [[1.235, 2.085, 9.954], [8.316, 8.392, 5.67], [5.165, 4.441, 11.803], [1.02, 10.505, 12.614], [1.458, 3.011, 11.282], [8.774, 7.224, 13.906], [6.318, 6.711, 5.491], [4.335, 3.581, 10.69], [1.421, 1.264, 5.745], [4.144, 4.774, 9.573], [6.534, 1.057, 6.17], [5.37, 5.598, 6.183], [4.341, 9.737, 10.515], [3.038, 3.083, 11.523], [8.559, 8.446, 11.559], [1.035, 4.615, 11.161], [9.181, 1.003, 5.811], [1.27, 0.757, 9.042], [7.767, 9.401, 12.625], [9.02, 4.958, 12.72], [0.269, 9.429, 5.946], [5.67, 9.144, 5.978], [7.795, 7.034, 11.597], [3.389, 7.437, 9.415], [2.613, 5.385, 7.786], [6.443, 5.893, 13.412], [7.86, 4.992, 8.347], [8.038, 2.604, 7.528], [4.997, 5.858, 12.639], [3.978, 0.631, 5.946], [2.709, 4.539, 6.402], [9.661, 6.032, 10.357], [3.798, 8.232, 10.853], [3.137, 3.019, 6.699], [5.168, 0.045, 8.243], [8.206, 8.943, 8.57], [1.135, 9.928, 9.951], [0.126, 0.5, 6.328], [1.202, 4.577, 5.809], [2.591, 0.856, 8.115], [4.808, 2.129, 9.997], [9.595, 8.329, 7.991], [6.825, 8.054, 6.252], [4.768, 7.182, 11.617], [2.78, 1.459, 6.614], [6.591, 0.486, 10.756], [8.992, 4.563, 6.008], [7.948, 6.191, 12.969], [10.44, 6.802, 6.017], [8.773, 1.216, 12.248], [10.389, 5.257, 6.49], [1.047, 9.378, 11.511], [3.793, 6.082, 8.626], [10.191, 8.467, 11.654], [9.222, 3.707, 10.256], [7.337, 0.528, 12.245], [3.939, 5.173, 5.514], [8.042, 10.459, 8.004], [7.034, 8.044, 7.881], [0.086, 0.824, 7.941], [4.993, 6.322, 7.583], [9.786, 8.22, 6.376], [7.77, 4.099, 6.997], [8.225, 9.026, 10.115], [9.235, 4.966, 9.216], [5.226, 0.511, 9.872], [6.305, 4.276, 6.339], [5.329, 0.082, 6.62], [9.925, 4.656, 11.42], [7.97, 1.132, 6.892], [10.423, 5.112, 8.125], [2.357, 8.395, 11.609], [3.826, 6.51, 16.742], [5.095, 4.611, 19.434], [6.042, 7.846, 23.186], [0.477, 1.744, 14.817], [10.148, 0.843, 19.613], [4.089, 0.935, 15.562], [10.245, 6.283, 17.517], [7.616, 9.302, 18.526], [8.805, 2.594, 21.424], [2.085, 9.591, 22.812], [4.671, 0.842, 21.713], [2.139, 11.093, 18.979], [9.918, 4.344, 21.713], [8.678, 7.71, 18.036], [6.083, 6.089, 21.23], [1.739, 2.136, 17.045], [7.367, 6.35, 18.479], [4.951, 7.602, 19.349], [8.484, 7.84, 23.238], [3.232, 0.842, 23.237], [3.556, 6.093, 21.425], [9.795, 2.569, 17.396], [0.791, 7.844, 23.184], [10.433, 4.259, 19.583], [6.042, 4.342, 23.188], [0.834, 9.59, 21.227], [3.232, 4.342, 23.24], [2.084, 6.092, 22.812], [8.483, 0.841, 23.236], [7.337, 9.591, 22.814], [8.932, 8.041, 16.132], [2.085, 2.59, 22.812], [2.058, 7.864, 18.776], [0.833, 6.093, 21.226], [4.934, 0.822, 19.715], [0.854, 9.627, 19.096], [5.878, 3.696, 16.995], [3.555, 2.593, 21.424], [8.807, 9.591, 21.423], [8.804, 6.093, 21.422], [10.0, 6.139, 15.516], [7.664, 3.195, 18.833], [3.889, 2.685, 18.284], [4.142, 9.387, 17.683], [8.483, 4.344, 23.24], [6.083, 2.584, 21.23], [0.9, 6.013, 19.096], [0.832, 2.583, 21.228], [3.98, 4.45, 17.372], [9.484, 10.227, 14.506], [7.335, 2.59, 22.814], [5.791, 9.708, 18.91], [3.533, 0.934, 17.449], [7.933, 3.541, 16.891], [0.661, 2.419, 18.912], [6.082, 0.751, 15.353], [4.67, 4.343, 21.716], [5.852, 2.602, 19.005], [3.232, 7.842, 23.238], [6.083, 9.59, 21.23], [0.041, 9.931, 17.314], [9.921, 0.843, 21.711], [7.335, 6.092, 22.814], [3.555, 9.592, 21.423], [0.792, 4.344, 23.182], [4.67, 7.844, 21.714], [6.043, 0.843, 23.186], [0.791, 0.842, 23.184], [6.754, 9.468, 15.268], [9.784, 0.896, 16.195], [10.053, 7.885, 19.581], [9.921, 7.843, 21.711], [6.017, 6.112, 19.46], [2.913, 4.224, 15.666], [10.268, 1.157, 13.209], [2.387, 4.936, 18.52], [7.883, 1.749, 15.848], [3.836, 5.954, 13.712], [0.365, 4.435, 15.237], [6.321, 1.043, 13.364], [3.629, 7.746, 18.014], [0.96, 7.174, 9.488], [1.059, 9.013, 14.649], [5.854, 0.89, 17.56], [8.293, 8.867, 14.682], [8.302, 5.126, 15.841], [1.431, 6.939, 15.107], [2.897, 6.005, 15.166], [0.406, 2.649, 12.411], [1.403, 3.131, 15.596]]}, "run_times": ["melt and quench of 2 cells with the learned potential PET-MAD, 64 runs (162 atoms): 2,179 to 6,500 s each on 4 vCPUs (AMD EPYC, Intel Xeon).", "r²SCAN relaxation, 127 runs (162 atoms): 92 to 948 s each on 16 vCPUs (AMD EPYC, Intel Xeon).", "HSE06 single point, 4 runs (162 atoms): 328 to 1,134 s each on 16 vCPUs (AMD EPYC, Intel Xeon)."]}